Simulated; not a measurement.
{"formula": "SrMgAsF", "space_group": "P4/nmm", "property": "surface energy and band edges", "of": {"face": "(1 0 2)", "termination": "MgF, with As at 0.48 Å beneath it as cut"}, "method": {"name": "r²SCAN on a slab, with HSE06 for the band edges that are marked so", "program": "dft", "known_error": "In our tests on ten faces, ionisation energies were on average 0.4 eV off in HSE06 and 0.8 in r²SCAN, and up to 1.1 and 1.7 too low (MgO), and seven faces' affinities 0.3 and 0.4 eV off on average, and up to 0.9 and 1.2; the surface energy is untested."}, "notes": ["The band edges are the crystal's own, and leave out the face's states in the gap.", "The cut breaks 7.5 Sr–As (3.45 Å), 3.8 Mg–As (2.66 Å) and 3.8 Sr–F (2.50 Å) bonds per nm², for the two new faces together.", "The slab is bare and stoichiometric. A learned potential (PET-OMat) chose its cut and starting positions, from which r²SCAN relaxed it, with its middle held. A reconstruction may have been missed.", "The remaining notes are on the crystal's structure and ground state.", "The gap in r²SCAN is typically 20 to 30% too narrow, by our tests."], "values": {"surface_energy_J_per_m2": 0.59, "ionisation_energy_eV": 4.12, "electron_affinity_eV": 2.17, "ionisation_energy_hse06_eV": 4.31, "electron_affinity_hse06_eV": 2.15, "gap_at_face_eV": 1.56, "filled_surface_states_above_valence_top_eV": 0.39, "tensile_surface_stress_averaged_over_directions_N_per_m": 1.1, "outer_atoms_move_out_from_slab_middle_A": {"Mg": 0.03, "F": -0.12}}, "structure": {"origin_choice": 2, "cell": {"a": 4.261, "c": 9.153}, "sites": [["Sr", "2c", 0.25, 0.25, 0.3567], ["Mg", "2a", 0.75, 0.25, 0], ["As", "2c", 0.25, 0.25, 0.8263], ["F", "2b", 0.75, 0.25, 0.5]], "relaxed_in": "r²SCAN", "starting_structure": "a calculated one, made by putting other elements into a structure from the Materials Project or the Crystallography Open Database and relaxing it with the learned potential PET-OMat", "slab": {"atoms": 48, "thickness_A": 18.7, "surface_cell": {"a": 4.26, "b": 12.51, "gamma": 90.0}}}, "ground_state": {"method": "r²SCAN", "program": "dft", "energy_above_hull_meV_per_atom": 19, "magnetic_order": "none"}, "run_times": {"this_property": ["The learned potential PET-OMat, first guess at the structure, which DFT may not use (8 atoms): 8 s on 4 vCPUs (Intel Xeon).", "The learned potential PET-OMat, screening and relaxations of candidate slabs, 3 runs (at most 128 atoms): from 34 s (1 face) to 2.7 min (12 faces) on 16 vCPUs (Intel Xeon), summing to 3.9 min.", "r²SCAN relaxation in a fixed cell, 8 runs (8 k-points, cell with vacuum): from 13 s (24 atoms, 5 steps) to 31 s (40 atoms, 5 steps) on 16 vCPUs, summing to 3.0 min.", "r²SCAN single point, 11 runs: from 6 s (8 atoms, 70 k-points) to 36 s (32 atoms, 10 k-points, cell with vacuum) on 4 vCPUs (AMD EPYC), summing to 3.6 min.", "r²SCAN single point, 4 runs (cell with vacuum): from 17 s (40 atoms, 10 k-points) to 26 s (48 atoms, 10 k-points) on 16 vCPUs (AMD EPYC), summing to 86 s.", "r²SCAN single point with band energies, 4 runs (bands at 21 k-points, cell with vacuum): from 38 s (40 atoms, 10 k-points) to 48 s (48 atoms, 10 k-points) on 16 vCPUs (AMD EPYC), summing to 2.8 min.", "r²SCAN single point with band energies, 2 runs (8 atoms, bands at 1 k-point): 4 s (75 k-points) and 5 s (64 k-points) on 4 vCPUs (AMD EPYC).", "HSE06 single point with band energies (8 atoms, 64 k-points, bands at 1 k-point): 17 s on 16 vCPUs (AMD EPYC).", "HSE06 single point, 4 runs (cell with vacuum): from 30 s to 37 s (both of those: 24 atoms, 6 k-points) on 16 vCPUs (AMD EPYC), summing to 2.2 min.", "Together these used 3.9 vCPU-hours.", "These runs were for 4 cuts of its faces together."]}}